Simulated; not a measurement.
{"formula": "Li2SrSiO4", "space_group": "P3_121", "property": "phonon spectrum", "method": {"name": "harmonic phonons by finite displacements in r²SCAN", "program": "The DFT code for the forces and phonopy 4.13 for the interpolation, with our own scripts for the force constants and sums", "known_error": "In our tests of r²SCAN on insulators without moments, the highest optical frequency at Γ, without any longitudinal shift, was typically 1.3% from the measured one (91 crystals) and the entropy at 298 K 1.2% (62), with nine in ten within about 6 and 4%, but one soft polar mode was 30% too low."}, "notes": ["The force constants are from frozen waves at 4 distinct wavevectors, on a superlattice that is at least 10 Å across.", "The LO–TO splitting is from Born charges and ε∞ found by perturbation theory with r²SCAN.", "The optical frequencies at Γ are without the shift of the longitudinal modes.", "The sums over the modes are given whether or not the crystal survives to each temperature, and leave out anharmonicity and thermal expansion.", "An instability between the calculated wavevectors could be missed, as could a weak one to a uniform strain.", "The Debye temperature is that of a Debye spectrum with the same mean frequency, and can lie far from the usual one, which rests on the sound waves.", "The dispersion's lines are in the reciprocal axes of the conventional cell, and run from Γ up to the wave that doubles the primitive cell. A point with * is interpolated, which is least sure for the lowest branches, and can make a real mode imaginary. At ζ = 0 the longitudinal modes have their shift for that direction.", "The remaining notes are on the crystal's structure and ground state.", "The gap in r²SCAN is typically 20 to 30% too narrow, by our tests."], "structure": {"cell": {"a": 5.014, "c": 12.435}, "sites": [["Li", "6c", 0.0724, 0.4093, 0.4208], ["Sr", "3a", 0.4178, 0, "1/3"], ["Si", "3b", 0.2778, 0, "5/6"], ["O", "6c", 0.0352, 0.4856, 0.0602], ["O", "6c", 0.0679, 0.7612, 0.4963]], "relaxed_in": "r²SCAN", "starting_structure": "a calculated one from the Materials Project"}, "values": {"has_imaginary_modes": false, "highest_frequency_cm-1": 977, "optical_frequencies_at_gamma_cm-1": [96, 98, 98, 107, 152, 152, 169, 173, 174, 174, 188, 188, 208, 208, 209, 237, 243, 249, 249, 276, 276, 308, 308, 345, 355, 370, 370, 374, 374, 383, 400, 404, 404, 408, 410, 410, 425, 425, 434, 435, 463, 463, 481, 481, 483, 503, 518, 518, 530, 534, 536, 536, 551, 551, 553, 586, 586, 816, 820, 820, 857, 865, 865, 889, 894, 898, 898, 965, 965], "highest_longitudinal_frequency_at_gamma_cm-1": 977, "frequencies_at_zone_boundary_cm-1": {"A": [54, 55, 56, 56, 96, 96, 121, 121, 159, 170, 170, 174, 175, 175, 186, 200, 228, 228, 248, 248, 255, 255, 269, 292, 299, 324, 324, 366, 366, 370, 371, 380, 380, 395, 404, 404, 411, 411, 412, 428, 428, 428, 460, 469, 469, 474, 491, 491, 515, 516, 516, 527, 527, 542, 542, 547, 554, 582, 591, 591, 818, 818, 822, 865, 865, 865, 892, 892, 902, 960, 973, 973], "L": [104, 111, 115, 117, 119, 126, 139, 141, 156, 169, 180, 188, 199, 203, 210, 216, 219, 224, 226, 228, 244, 247, 251, 252, 260, 267, 309, 344, 350, 357, 364, 374, 375, 388, 392, 399, 407, 411, 415, 426, 433, 438, 451, 462, 471, 479, 483, 486, 504, 526, 530, 536, 536, 544, 556, 563, 565, 572, 576, 605, 827, 829, 834, 871, 880, 888, 899, 904, 922, 927, 935, 958], "M": [106, 108, 108, 116, 124, 124, 140, 144, 152, 169, 187, 194, 197, 197, 205, 211, 217, 220, 231, 239, 241, 248, 249, 251, 264, 273, 302, 344, 345, 362, 363, 375, 375, 388, 395, 397, 408, 410, 417, 425, 434, 440, 443, 468, 470, 477, 487, 488, 502, 513, 536, 541, 543, 547, 548, 556, 571, 572, 576, 605, 826, 829, 834, 871, 878, 891, 896, 909, 916, 932, 934, 957]}, "dispersion_cm-1": {"(ζ, 0, 0)": {"ζ = 0": [0, 0, 0, 96, 98, 98, 107, 152, 154, 169, 173, 174, 179, 188, 195, 208, 209, 230, 237, 243, 249, 252, 276, 280, 308, 310, 345, 355, 370, 373, 374, 383, 386, 400, 404, 408, 408, 410, 412, 425, 434, 435, 436, 463, 468, 481, 483, 490, 503, 518, 521, 530, 534, 536, 551, 551, 553, 584, 586, 594, 816, 820, 822, 857, 865, 879, 889, 894, 898, 964, 965, 975], "ζ = 1/4*": [70, 77, 100, 104, 109, 116, 118, 151, 154, 171, 179, 184, 188, 198, 199, 208, 210, 222, 231, 233, 246, 252, 260, 264, 285, 296, 313, 350, 359, 365, 375, 378, 381, 393, 398, 401, 406, 414, 416, 429, 434, 436, 450, 460, 468, 476, 481, 484, 502, 521, 528, 531, 536, 544, 548, 561, 565, 575, 579, 601, 823, 826, 827, 864, 875, 885, 891, 899, 907, 947, 950, 967], "ζ = 1/2": [106, 108, 108, 116, 124, 124, 140, 144, 152, 169, 187, 194, 197, 197, 205, 211, 217, 220, 231, 239, 241, 248, 249, 251, 264, 273, 302, 344, 345, 362, 363, 375, 375, 388, 395, 397, 408, 410, 417, 425, 434, 440, 443, 468, 470, 477, 487, 488, 502, 513, 536, 541, 543, 547, 548, 556, 571, 572, 576, 605, 826, 829, 834, 871, 878, 891, 896, 909, 916, 932, 934, 957]}, "(ζ, ζ, 0)": {"ζ = 0": [0, 0, 0, 96, 98, 98, 107, 152, 154, 169, 173, 174, 179, 188, 195, 208, 209, 230, 237, 243, 249, 252, 276, 280, 308, 310, 345, 355, 370, 373, 374, 383, 386, 400, 404, 408, 408, 410, 412, 425, 434, 435, 436, 463, 468, 481, 483, 490, 503, 518, 521, 530, 534, 536, 551, 551, 553, 584, 586, 594, 816, 820, 822, 857, 865, 879, 889, 894, 898, 964, 965, 975], "ζ = 1/3*": [108, 108, 114, 118, 118, 128, 140, 144, 144, 192, 192, 192, 199, 199, 211, 218, 218, 225, 227, 227, 231, 244, 244, 247, 264, 273, 273, 343, 359, 359, 371, 371, 374, 396, 397, 397, 405, 405, 431, 431, 431, 437, 456, 456, 476, 476, 481, 483, 508, 508, 529, 529, 542, 542, 555, 555, 570, 585, 585, 589, 832, 832, 838, 876, 876, 892, 910, 920, 920, 923, 933, 933], "ζ = 1/2": [106, 108, 108, 116, 124, 124, 140, 144, 152, 169, 187, 194, 197, 197, 205, 211, 217, 220, 231, 239, 241, 248, 249, 251, 264, 273, 302, 344, 345, 362, 363, 375, 375, 388, 395, 397, 408, 410, 417, 425, 434, 440, 443, 468, 470, 477, 487, 488, 502, 513, 536, 541, 543, 547, 548, 556, 571, 572, 576, 605, 826, 829, 834, 871, 878, 891, 896, 909, 916, 932, 934, 957]}, "(0, 0, ζ)": {"ζ = 0": [0, 0, 0, 96, 98, 98, 109, 152, 152, 169, 174, 174, 174, 188, 188, 208, 208, 236, 237, 249, 249, 256, 276, 276, 308, 308, 345, 355, 370, 370, 374, 374, 384, 400, 404, 404, 408, 410, 410, 425, 425, 435, 463, 463, 474, 481, 481, 493, 503, 518, 518, 534, 536, 536, 538, 551, 551, 586, 586, 592, 816, 820, 820, 865, 865, 865, 889, 898, 898, 965, 965, 977], "ζ = 1/4*": [28, 28, 50, 78, 81, 112, 118, 135, 157, 169, 172, 174, 174, 179, 191, 199, 221, 232, 244, 244, 254, 262, 265, 286, 303, 314, 336, 361, 369, 371, 372, 377, 382, 398, 401, 407, 409, 411, 411, 425, 427, 433, 461, 466, 473, 476, 487, 493, 507, 516, 522, 526, 532, 539, 544, 547, 554, 583, 589, 591, 817, 819, 822, 865, 865, 865, 889, 895, 901, 961, 969, 976], "ζ = 1/2": [54, 55, 56, 56, 96, 96, 121, 121, 159, 170, 170, 174, 175, 175, 186, 200, 228, 228, 248, 248, 255, 255, 269, 292, 299, 324, 324, 366, 366, 370, 371, 380, 380, 395, 404, 404, 411, 411, 412, 428, 428, 428, 460, 469, 469, 474, 491, 491, 515, 516, 516, 527, 527, 542, 542, 547, 554, 582, 591, 591, 818, 818, 822, 865, 865, 865, 892, 892, 902, 960, 973, 973]}}, "density_of_states": {"bin_width_cm-1": 50, "percent_of_modes": [0, 2, 9, 8, 11, 6, 2, 10, 10, 7, 9, 7, 0, 0, 0, 0, 4, 6, 5, 2]}, "mean_frequency_cm-1": 433, "mean_frequency_by_element_cm-1": {"Li": 439, "Sr": 144, "Si": 585, "O": 464}, "debye_temperature_of_the_mean_frequency_K": 831, "widest_gap_cm-1": 211, "branch_groups": [{"branches": 9, "range_cm-1": [0, 159], "kinetic_energy_percent": {"Sr": 79, "O": 13}}, {"branches": 39, "range_cm-1": [166, 493], "kinetic_energy_percent": {"O": 55, "Li": 32}}, {"branches": 12, "range_cm-1": [501, 605], "kinetic_energy_percent": {"O": 47, "Li": 41, "Si": 11}}, {"branches": 3, "range_cm-1": [816, 838], "kinetic_energy_percent": {"O": 96}}, {"branches": 9, "range_cm-1": [857, 977], "kinetic_energy_percent": {"O": 55, "Si": 44}}], "zero_point_energy_meV_per_atom": 80.5, "vibrational_free_energy_meV_per_atom": {"50 K": 80, "100 K": 79, "200 K": 73, "298 K": 60, "600 K": -14, "1000 K": -164}, "vibrational_entropy_J_per_K_mol_atoms": {"50 K": 0.7, "100 K": 3.2, "200 K": 9.7, "298 K": 15.9, "600 K": 30.0, "1000 K": 41.8}, "isochoric_heat_capacity_J_per_K_mol_atoms": {"50 K": 1.8, "100 K": 6.0, "200 K": 13.1, "298 K": 17.4, "600 K": 22.4, "1000 K": 23.9}, "isochoric_specific_heat_at_298_K_J_per_g_K": 0.718, "mean_on_site_force_constant_N_per_m": {"Li": 83, "Sr": 134, "Si": 729, "O": 263}, "rms_displacement_along_one_axis_at_298_K_Å": {"Li": 0.1, "Sr": 0.078, "Si": 0.063, "O": 0.082}, "rms_displacement_along_one_axis_at_0_K_Å": {"Li": 0.078, "Sr": 0.039, "Si": 0.041, "O": 0.056}, "rms_displacement_by_axis_at_298_K_Å": {"Li": {"c": 0.098, "perpendicular to c": 0.101}, "Sr": {"c": 0.073, "perpendicular to c": 0.08}, "Si": {"c": 0.061, "perpendicular to c": 0.065}, "O": {"c": 0.08, "perpendicular to c": 0.082}}}, "ground_state": {"method": "r²SCAN", "program": "dft", "energy_above_hull_meV_per_atom": 0, "magnetic_order": "none"}, "notes_on_the_results": {"notes": ["The zone's boundary is listed only where a wave doubles the cell. The softest mode there has 54% of its kinetic energy on Sr, 28% on O and 11% on Si, and moves the atoms mostly perpendicular to c. Sr moves furthest."]}, "run_times": {"this_property": ["r²SCAN single point (24 atoms, 72 k-points): 17 s on 4 vCPUs (AMD EPYC).", "r²SCAN single point, 111 runs: from 8 s (24 atoms, 72 k-points) to 24 s (48 atoms, 36 k-points) on 16 vCPUs (AMD EPYC), summing to 33 min.", "r²SCAN DFPT permittivity and Born charges with their ground state (24 atoms, 50 k-points, further k-points of its own for the field's response): 14 s on 16 vCPUs (AMD EPYC).", "phonopy, phonon spectrum and thermal properties from given force constants (24 atoms): 7 s on 4 vCPUs (AMD EPYC).", "phonopy, phonon density of states from given force constants (24 atoms): 4 s on 4 vCPUs (AMD EPYC).", "phonopy, phonon dispersion from given force constants (24 atoms): 1 s on 4 vCPUs (AMD EPYC).", "Together these used 8.8 vCPU-hours."]}}